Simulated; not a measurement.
{"formula": "ZnBe2Se3", "space_group": "Cc", "property": "point defect", "of": {"defect": "Be vacancy", "site": ["Be", "4a", 0.002, 0.2543, 0.502]}, "method": {"name": "r²SCAN supercell at one k-point, searched from several starting structures in PBEsol, corrected for its size, and set against HSE06's band edges", "program": "VASP 6.6.1, with our DFT code for the band edges and the permittivity, and pydefect 0.10.1 for the correction", "known_error": "This sort of defect wasn't checked systematically, but donors' levels deeper than 0.1 eV were 0.4 eV from measured ones on average, and anion vacancies' 0.6 eV, and localised holes were up to 0.8 eV too deep; formation energies were 0.5 eV off for Schottky and Frenkel pairs, nearly all in halides, and a like calculation of neutral oxygen vacancies was 0.8 eV off."}, "notes": ["At a charge of 0 or above, the vacancy's holes can bond the anions around it in many ways. So further starting structures brought those anions together, or moved one towards the empty site. The most promising new structures, if any, were also relaxed in r²SCAN, and count where it finds them clearly lower. A still lower one isn't ruled out.", "The remaining notes are on the crystal's structure and ground state.", "The gap in r²SCAN is typically 20 to 30% too narrow, by our tests."], "caution": "Some of these results are doubtful; see the notes after them.", "structure": {"cell": {"a": 6.517, "b": 11.322, "c": 6.505, "beta": 109.1}, "sites": [["Zn", "4a", 0, 0.0863, 0], ["Be", "4a", -0.0002, 0.4167, 0.0014], ["Be", "4a", 0.002, 0.2543, 0.502], ["Se", "4a", 0.1047, 0.4183, 0.3682], ["Se", "4a", 0.1349, 0.2621, 0.8701], ["Se", "4a", 0.1394, 0.0951, 0.3934]], "relaxed_in": "r²SCAN", "starting_structure": "a calculated one from the Alexandria database"}, "values": {"host_band_gap_eV": 3.53, "stable_charges": null, "transition_levels": [{"charges": "0/-1", "above_valence_band_eV": null, "below_conduction_band_eV": null}, {"charges": "-1/-2", "above_valence_band_eV": 1.34, "below_conduction_band_eV": 2.19, "kind": "hole localised at the defect"}], "formation_energy_with_fermi_level_at_valence_band_top_eV": {"+2": 2.19, "0": null, "-1": 2.52, "-2": 3.86}, "formation_energy_with_fermi_level_in_mid_gap_eV": 0.33, "growth_for_these_energies": {"favours_the_defect": "most", "chemical_potentials_from_elements_at_0_K_eV": {"Be": -1.88}, "in_equilibrium_with": ["the phases into which the crystal would decompose, in its place", "elemental Se", "solid BeSe from the Materials Project"]}, "opposite_growth": {"chemical_potentials_from_elements_at_0_K_eV": {"Be": -0.18}, "in_equilibrium_with": ["the phases into which the crystal would decompose, in its place", "elemental Zn", "solid BeSe from the Materials Project", "solid ZnSe from the Materials Project"], "adds_to_formation_energy_eV": 1.7}, "unpaired_electrons": {"-1": 1, "-2": 0}}, "ground_state": {"method": "r²SCAN", "program": "our DFT code", "energy_above_hull_meV_per_atom": 14, "magnetic_order": "none"}, "notes_on_the_results": {"notes": ["Charges from +4 to −2 were calculated, in a supercell of 48 atoms whose images lie 9.9 Å apart. There, at one mean-value k-point, away from Γ, VASP relaxed 33 defect structures with PBEsol, and then, with r²SCAN, the best at each charge that the defect held. A relaxation stops, often at its first step in the second functional, once it is predicted to gain under 4 meV more in the first or 8 meV in the second, and that gain is counted. One that runs out of steps may have up to 50 meV left. The size correction (after Kumagai and Oba) uses a static permittivity of 8.2 to 8.3 by axis. Of two sites it is on the one that is lowest at a charge of −2, by 0.08 eV in PBEsol. Its other charges were started only there, and on another site its levels may differ.", "Aligned by the mean electrostatic potential, HSE06's valence-band top lies 0.33 eV below r²SCAN's, and its conduction-band bottom 0.08 eV above r²SCAN's, whose gap is 3.12 eV with the supercell's settings. Unless it is said below, a deep level stays put while those edges move, so its depth changes by that edge's shift.", "At the level (−1/−2) the hole is localised on a single Se (one with 2 Be and 1 Zn neighbours). Its energy is taken from the orbital that it empties, in the distorted cell with that orbital filled, since r²SCAN would spread it out, and moves with the valence-band top from r²SCAN to HSE06. In our tests holes that spread this far over their neighbours came out 0.2 to 0.3 eV too deep in a cell of the usual size.", "At a charge of −2, its 4 nearest Se (at first 2.23 to 2.27 Å away) move by under 0.05 Å on average. At a charge of +2, one Se atom nearby moves 2.6 Å, into the empty site, and then has 3 Se at 2.46 to 2.59 Å. At a charge of −1 the defect has the localised hole. 47% of its orbital is on one Se, with 20% in all on three more Se nearby. The first Se's 2 bonds to Be, of 2.18 Å, lengthen by 0.06 Å, and its bond to Zn, of 2.38 Å, lengthens by 0.05 Å.", "These energies put the crystal 14 meV per atom above its competing phases of other formulas, which is within the functional's error, so it is taken as level with them, which narrows the chemical potentials' range or fixes them.", "The following capture's numbers are only for information, and aren't settled, since the carrier is loosely trapped, and in GaN such a one's emission came out 0.8 eV too low. At a charge of −1 the defect can capture an electron from the conduction-band bottom, which frees 2.19 eV. The atoms then move, by 2.0 amu^½ Å in mass-weighted distance, and give 0.26 eV to phonons, so the emission peaks at 1.93 eV. Of that relaxation, 0.08 eV is the correction for the cell's size, mostly for the ions' polarisation beyond it. The motion and its forces are only those within the cell. By the forces that set off that motion, the phonons' mean energy is 44 meV, and so the Huang–Rhys factor is 5.9. That makes the band 0.25 eV wide at half its height in the cold, and 0.30 eV at 300 K. The two states' parabolas cross 3.6 eV up, which is the classical barrier to capture without light. Any error in HSE06's gap passes into these energies.", "These further numbers aren't settled. States at a charge of +1 and 0 aren't counted, since this method can't put a further, loosely held hole on the same footing as the trapped first one. If they are counted, then by r²SCAN's own states, at +4, +3, +2, +1, 0, −1 and −2, without the trapped one, (+2/+1) lies 0.01 eV inside the valence band, (+1/0) lies 0.08 eV above the valence-band top and (0/−1) lies 0.78 eV above the valence-band top. A carrier in a wide orbital is counted from its band edge there, and moves with it from r²SCAN to HSE06. The energy of so spread a hole depends on the cell. At its one k-point, the perfect crystal's highest filled level lies 0.09 eV below the valence-band top.", "Whether a charge more positive than 0 is stable isn't known, since that turns on an energy that this method can't give.", "These numbers aren't settled, and are only for information. The charges that came out stable are +2, −1 and −2. With the Fermi level at the valence-band top, the formation energy came out at 2.42 eV or less at a charge of 0. A bound isn't a run's energy, but that of the next charge with a weakly bound carrier added. Counted from the valence-band top, the runs put the level (+2/−1) at 0.11 eV.", "With the Fermi level less than 1.60 eV below the conduction-band bottom its energy is below zero, so it would form until it had pushed the Fermi level back.", "At a charge of +2 it has in effect become Se on Be's site beside a vacancy of Se. No barrier to that change was calculated, so a plain vacancy may persist, with other levels. Only the nearest neighbours are listed, so longer bonds may be left out. HSE06 often makes so wide a gap too narrow, by a few tenths of an eV or, in the widest, by over 2 eV, so levels may lie further from one edge or both than is given, and one just inside the true gap may be missed. The edges' error also passes into the formation energies of charged states, and of those with a shallow or localised carrier."]}, "run_times": {"this_property": ["Our DFT code, r²SCAN single point (12 atoms, 36 k-points): 9 s on 4 vCPUs (Intel Xeon 6975P-C).", "Our DFT code, HSE06 single point with band energies (12 atoms, 3×3×3 k-mesh, bands at 3 k-points): 64 s on 16 vCPUs (Intel Xeon Platinum 8488C).", "Our DFT code, r²SCAN single point with band energies (12 atoms, 100 k-points, bands at 4 k-points): 15 s on 4 vCPUs (AMD EPYC 9R14).", "Our DFT code, r²SCAN DFPT Γ-point phonons, permittivity and Born charges with their ground state (12 atoms, 36 k-points, further k-points of its own for the field's response): 31 s on 16 vCPUs (AMD EPYC).", "pydefect, finite-size charge corrections, 36 runs: 2 to 4 s each on 4 vCPUs, summing to 81 s.", "Its runs, timed or not, include those on the perfect crystal, and any on an element, but not those behind its hull of competing phases."]}}